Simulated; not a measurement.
{"material": "amorphous In₅₅Zn₃₅Al₁₀ oxide", "nominal_atomic_percent": {"Al": 4.3, "In": 23.66, "O": 56.99, "Zn": 15.05}, "how_its_cells_were_made": "The learned potential PET-MAD-S 1.6 cooled 6 melts of about 100 atoms (starting temperature 3100 to 3500 K) at 67 to 78 K/ps, with its pressure corrected to DFT's, to 45% of their starting temperature, and then to 300 K in a few ps. VASP, in r²SCAN+rVV10 without spin, then relaxed each glass's atoms and volume at 0 K. Springs kept the hot anions from pairing. So fast a quench leaves more disorder than a real glass has, and the composition may really crystallise or unmix.", "cell": "Number 5 of 6. One cell's values scatter about the glass's.", "atoms_in_the_cell": {"Al": 5, "In": 23, "O": 57, "Zn": 15}, "structure": {"method": "A learned potential's quench, last relaxed in r²SCAN+rVV10 by our DFT code.", "cubic_cell_side_angstrom": 10.817, "positions_angstrom": {"Al": [[1.69, 8.22, 0.06], [2.89, 3.97, 7.16], [5.06, 1.48, 9.65], [6.61, 8.71, 2.95], [7.03, 10.64, 0.68]], "In": [[3.92, 4.9, 4.59], [1.91, 2.94, 10.02], [4.9, 8.36, 10.38], [7.44, 10.19, 8.4], [6.59, 5.91, 1.82], [10.58, 6.01, 9.27], [9.39, 6.16, 3.4], [2.16, 5.41, 1.83], [8.47, 1.26, 5.9], [6.21, 2.89, 7.13], [3.3, 10.13, 7.95], [10.04, 3.9, 1.24], [0.56, 6.39, 5.92], [6.23, 0.86, 3.58], [9.08, 8.53, 0.44], [3.85, 2.4, 1.92], [4.61, 4.84, 9.88], [2.06, 0.3, 3.7], [0.97, 3.36, 4.29], [9.02, 4.59, 6.46], [10.7, 9.27, 7.98], [3.39, 8.12, 5.07], [8.71, 8.45, 5.65]], "O": [[8.73, 10.65, 1.21], [5.75, 6.56, 9.35], [8.92, 2.64, 10.73], [3.89, 10.08, 5.91], [3.28, 4.13, 0.53], [10.44, 7.68, 4.39], [7.96, 7.63, 2.26], [0.52, 4.45, 10.47], [10.81, 5.06, 7.52], [5.35, 8.18, 4.1], [7.86, 4.34, 8.22], [4.01, 8.25, 8.47], [6.12, 10.2, 2.09], [2.5, 9.09, 3.33], [3.64, 1.62, 10.63], [1.95, 7.79, 6.51], [4.31, 3.35, 6.18], [6.0, 2.6, 2.3], [3.12, 5.17, 8.44], [2.82, 7.03, 0.68], [7.46, 9.56, 4.32], [6.45, 1.22, 10.69], [0.06, 10.51, 3.73], [5.08, 0.12, 8.57], [5.45, 7.68, 1.5], [2.07, 1.29, 1.91], [6.1, 0.99, 5.73], [7.58, 1.43, 7.99], [1.35, 10.62, 7.69], [4.14, 1.09, 3.66], [4.64, 6.45, 6.05], [9.91, 7.56, 7.19], [9.37, 9.86, 9.52], [8.19, 1.58, 3.84], [9.91, 2.43, 6.96], [6.84, 9.3, 10.33], [5.82, 5.13, 3.62], [10.58, 2.62, 2.75], [6.42, 4.65, 0.2], [9.09, 10.25, 6.74], [1.04, 7.69, 9.31], [8.94, 6.63, 10.36], [8.28, 4.66, 2.35], [2.09, 4.72, 5.76], [0.74, 1.23, 10.19], [2.75, 3.8, 3.17], [10.33, 4.81, 4.8], [0.29, 8.6, 1.07], [6.78, 8.68, 7.05], [2.23, 2.61, 8.01], [2.92, 9.47, 10.57], [1.84, 1.71, 5.3], [8.1, 6.4, 5.22], [5.18, 3.06, 8.9], [0.14, 5.61, 2.1], [7.5, 3.44, 5.6], [2.99, 6.49, 3.56]], "Zn": [[0.84, 1.58, 7.09], [9.84, 0.73, 10.65], [7.47, 5.66, 9.57], [9.7, 0.86, 2.84], [8.9, 2.68, 8.76], [6.25, 6.57, 4.94], [3.71, 7.9, 2.34], [7.26, 3.55, 3.67], [5.5, 7.3, 7.56], [2.17, 0.29, 0.33], [0.5, 8.76, 3.04], [5.86, 9.79, 5.7], [7.1, 2.89, 0.67], [2.59, 6.97, 8.15], [3.95, 1.43, 5.56]]}}, "density": {"method": "The volume that VASP's r²SCAN+rVV10 gave after the learned potential's quench.", "known_error": "It was 4% from the measured density (root mean square) in 45 oxide glasses and dense films.", "g_per_cm3": 6.12}, "thermal_conductivity": {"method": "Calculated by the harmonic theory of Allen and Feldman, in r²SCAN+rVV10 without spin, by our plane-wave PAW DFT code. That relaxed the cell's atoms again at its volume, to 0.003 eV/Å, and found its force constants by perturbation theory, at 500 eV and Γ. They were interpolated to 4×4×4 wavevectors, with the long-ranged forces of the Born charges. A mode's diffusivity sums its couplings to the others by the heat flux, and we gave that sum's delta function a Gaussian's standard deviation of 1 meV, which is four spacings of the lower half of the modes. The modes have Bose–Einstein statistics, and the structure is frozen at every temperature. Anharmonicity, the long free paths of sound waves, any electrons' heat and a film's interfaces are left out.", "known_error": "It usually reads low, and it failed its check on films. For about 55 bulk oxide glasses at room temperature, it gave a median 0.8 of the measured value, and 0.65 to 1.1 for eight in ten. About a quarter of those were measured as diffusivities, which we multiplied by our own heat capacities. For 19 oxide and nitride films the median was 0.8 too, but that range was 0.5 to 1.6, and it predicted the changes between one laboratory's films no better than assuming none. In–Zn and In–Ga–Zn oxides read 0.45 to 0.75, and no oxide of Hf or Zr could be checked. Other temperatures are nearly unchecked, and the cold values can be much lower still, as Si₃N₄'s was at 100 K.", "at_300_k_w_per_m_k": 0.759, "along_x_y_and_z_at_300_k_w_per_m_k": [0.743, 0.761, 0.771], "by_temperature_w_per_m_k": {"100 K": 0.436, "150 K": 0.567, "200 K": 0.656, "250 K": 0.717, "300 K": 0.759, "400 K": 0.808, "500 K": 0.835, "600 K": 0.85}}, "dielectric_response": {"method": "Perturbation theory in r²SCAN+rVV10 by our DFT code, on a shifted 2×2×2 mesh, with the ions' part from the harmonic modes at Γ. One soft mode can dominate that part in a cell.", "known_error": "These weren't themselves checked against measurements. In 356 oxide cells both constants were a median 2% above those of a method in VASP, whose static constant erred by about 25% against measured oxides. That one was 1.6 to 1.8 times too high for five of nine films with much La or Zr, and only 0.4 to 0.6 of the four highest measured constants, those of Nb₂O₅, SrTa₂O₆, LaLuO₃ and a bismuth borate.", "electronic_dielectric_constant": 4.31, "static_dielectric_constant": 14.7, "mean_born_charges_e": {"Al": 2.69, "In": 3.22, "O": -2.09, "Zn": 2.12}}, "run_times": ["r²SCAN+rVV10 relaxation, perturbation theory with a field and Allen–Feldman sums in our DFT code (100 atoms): 710 s on 16 vCPUs (AMD EPYC)."]}